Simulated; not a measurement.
{"formula": "CsHg3Br7", "space_group": "C2/m", "property": "band gap", "method": {"name": "HSE06, without phonons or spin–orbit coupling, but for the values that name the coupling", "program": "dft", "known_error": "In our tests on 150 semiconductors to which it gave 1 to 4 eV, HSE06 missed the measured gap by 0.3 eV on average, and was up to about 1 eV too narrow in ionic ones."}, "notes": ["The change that spin–orbit coupling makes to the gap is from HSE06 made self-consistent with it.", "Coordinates of k are in the reciprocal axes of the conventional cell."], "caution": "The crystal's structure or ground state is in some doubt; see the notes after the results.", "values": {"band_gap_eV": 2.74, "gap_type": "indirect", "valence_top_at": "zone-boundary point k = (0.5, 0.5, 0)", "conduction_bottom_at": "Γ", "least_direct_gap_eV": 2.86, "least_direct_gap_at": "Γ", "band_gap_with_spin_orbit_eV": 2.7, "least_direct_gap_with_spin_orbit_eV": 2.79}, "structure": {"cell": {"a": 9.258, "b": 11.237, "c": 6.863, "beta": 93.03}, "sites": [["Cs", "2a", 0, 0, 0], ["Hg", "2b", 0, 0.5, 0], ["Hg", "4h", 0, 0.2658, 0.5], ["Br", "2c", 0, 0, 0.5], ["Br", "4i", 0.3462, 0, 0.2839], ["Br", "8j", 0.1667, 0.2885, 0.2261]], "relaxed_in": "r²SCAN+rVV10", "starting_structure": "a calculated one from the Alexandria database"}, "ground_state": {"method": "r²SCAN+rVV10", "program": "dft", "energy_above_hull_meV_per_atom": 23, "band_gap_eV": 2.02, "band_gap_with_spin_orbit_eV": 1.99, "magnetic_order": "none"}, "notes_on_the_results": {"notes": ["The remaining notes are on the crystal's structure and ground state.", "The crystal's relaxation moved far from the starting structure.", "The crystal's strongest bonds, judged by their lengths, formed layers before its relaxation, and now form a three-dimensional network."]}, "run_times": {"this_property": ["HSE06 single point with band energies (11 atoms, 24 k-points, bands at 4 k-points): 21 s on 16 vCPUs (Intel Xeon).", "HSE06 single point (11 atoms, 12 k-points): 11 s on 16 vCPUs (Intel Xeon).", "HSE06+SOC single point (11 atoms, 12 k-points): 1.7 min on 16 vCPUs (Intel Xeon).", "Together these used 35 vCPU-minutes."]}}